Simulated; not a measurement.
{"formula": "MgPdPt2O6", "space_group": "Cmmm", "property": "band gap", "method": {"name": "HSE06, without phonons or spin–orbit coupling, but for the values that name the coupling", "program": "dft", "known_error": "We have no test on such crystals, and in our tests on nine compounds of Pd, Pt or Ir without moments, none an oxide, fluoride or chloride, HSE06 missed the measured gap by 0.3 eV on average, either way."}, "notes": ["The change that spin–orbit coupling makes to the gap is from HSE06 made self-consistent with it.", "Coordinates of k are in the reciprocal axes of the conventional cell."], "structure": {"cell": {"a": 7.079, "b": 9.92, "c": 3.17}, "sites": [["Mg", "2a", 0, 0, 0], ["Pd", "2b", 0.5, 0, 0], ["Pt", "4f", 0.25, 0.25, 0.5], ["O", "4j", 0, 0.1482, 0.5], ["O", "8p", 0.2125, 0.3723, 0]], "relaxed_in": "r²SCAN", "starting_structure": "a calculated one from the Open Quantum Materials Database"}, "values": {"band_gap_eV": 2.17, "gap_type": "direct", "valence_top_at": "zone-boundary point k = (0, 1, 0.5)", "conduction_bottom_at": "zone-boundary point k = (0, 1, 0.5)", "least_direct_gap_eV": 2.17, "band_gap_with_spin_orbit_eV": 2.18, "least_direct_gap_with_spin_orbit_eV": 2.18}, "ground_state": {"method": "r²SCAN", "program": "dft", "energy_above_hull_meV_per_atom": 0, "band_gap_eV": 0.98, "band_gap_with_spin_orbit_eV": 0.99, "magnetic_order": "none"}, "run_times": {"this_property": ["HSE06 single point with band energies, 2 runs (10 atoms): 14 s (54 k-points, bands at 1 k-point) and 16 s (150 k-points, bands at 6 k-points) on 16 vCPUs (AMD EPYC).", "HSE06+SOC single point with band energies (10 atoms, 54 k-points, bands at 1 k-point): 72 s on 16 vCPUs (AMD EPYC).", "Together these used 27 vCPU-minutes."]}}